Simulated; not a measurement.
{"formula": "ZnB3O4(OH)3", "space_group": "P2_1/c", "property": "relaxed structure and formation energy", "method": {"name": "r²SCAN", "program": "dft", "known_error": "On oxides and halides in our tests, it missed measured formation enthalpies by 0.07 eV per atom and volumes by 1% on average. Its competing phases and elements may have used any of our builds. Put on one zero, their energies agreed within 0.13 meV per atom in nine of ten, but about one magnetic run in fifty ended in another state."}, "notes": ["The hull is built from a list of measured and predicted phases of these elements, in the same method. Most of those were relaxed by a learned potential and then loosely by DFT, which in a few left the potential's cell as it was.", "The formation energy leaves out zero-point energy, which matters with so much hydrogen.", "A label such as H1 counts that element's sites, in the structure's order.", "The formation energy is relative to hcp Zn, H₂ molecules, α-rhombohedral B and O₂ molecules.", "Our list of phases has no other structure of this formula, so none was compared.", "The gap in r²SCAN is typically 20 to 30% too narrow, by our tests."], "values": {"formation_energy_eV_per_atom": -1.983, "energy_above_hull_meV_per_atom": 1, "cohesive_energy_eV_per_atom": 5.34, "band_gap_eV": 5.55, "gap_is_direct": true, "least_direct_gap_eV": 5.55, "density_g_per_cm3": 2.88, "volume_Å3_per_atom": 8.75, "magnetic_order": "none", "dimensions_of_bonding": 3, "is_polar": false, "nearest_neighbours_Å": {"H–O": 0.97, "B–O": 1.35, "Zn–O": 1.92}, "neighbours": {"Zn": "4 O at 1.92 to 1.97 Å [ZnO₄ tetrahedron, angles 97 to 121°]", "H1": "1 O at 0.97 Å, facing 1 O at 2.05 Å (O–H···O 172°)", "H2": "1 O at 0.99 Å, facing 1 O at 1.69 Å (O–H···O 175°)", "H3": "1 O at 0.98 Å, facing 1 O at 1.79 Å (O–H···O 170°)", "B1 and B3": "4 O at 1.43 to 1.52 Å", "B2": "3 O (1 at 1.35, 1 at 1.36 and 1 at 1.39 Å)", "O1": "2 B at 1.39 and 1.52 Å (121° apart) and 1 Zn at 1.96 Å", "O2, O5 and O7": "1 H at 0.97 to 0.99 Å, 1 B at 1.48 to 1.49 Å and 1 Zn at 1.92 to 1.97 Å (B–O–Zn 117 to 130°)", "O3, O4 and O6": "2 B at 1.35 to 1.47 Å (120 to 135° apart)"}, "lowest_mixture_of_other_formulas": [{"formula": "H3BO3", "space_group": "P3_2", "share_of_atoms": 0.384, "formation_energy_eV_per_atom": -1.61, "structure_is_from": "the Materials Project"}, {"formula": "Zn4B6O13", "space_group": "I-43m", "share_of_atoms": 0.382, "formation_energy_eV_per_atom": -2.308, "structure_is_from": "the Materials Project"}, {"formula": "ZnB12O14(OH)10", "space_group": "P2_1/c", "share_of_atoms": 0.234, "formation_energy_eV_per_atom": -2.065}], "energy_above_that_mixture_meV_per_atom": 1}, "structure": {"cell": {"a": 6.839, "b": 9.768, "c": 8.658, "beta": 122.05}, "sites": [["Zn", "4e", 0.222, 0.2145, 0.1532], ["H", "4e", 0.2218, 0.0784, 0.4], ["H", "4e", 0.3007, 0.0274, -0.0259], ["H", "4e", 0.4316, 0.6587, 0.7874], ["B", "4e", 0.107, 0.6632, 0.2123], ["B", "4e", 0.2345, 0.6717, 0.9858], ["B", "4e", 0.4215, 0.5106, 0.2499], ["O", "4e", 0.0776, 0.7095, 0.0331], ["O", "4e", 0.1281, 0.1531, 0.321], ["O", "4e", 0.2274, 0.7236, 0.8379], ["O", "4e", 0.2273, 0.5351, 0.2684], ["O", "4e", 0.3563, 0.0654, 0.0968], ["O", "4e", 0.395, 0.5746, 0.0864], ["O", "4e", 0.4502, 0.1392, 0.7415]], "relaxed_in": "r²SCAN", "before_relaxation": {"source": "a measured one from the Crystallography Open Database", "space_group": "P2_1/c", "cell": {"a": 6.845, "b": 9.798, "c": 8.681, "beta": 121.99}, "sites": [["Zn", "4e", 0.225, 0.2162, 0.1562], ["H", "4e", 0.2, 0.104, 0.379], ["H", "4e", 0.324, 0.048, 0.02], ["H", "4e", 0.462, 0.654, 0.781], ["B", "4e", 0.1066, 0.6633, 0.2114], ["B", "4e", 0.2336, 0.6727, 0.9859], ["B", "4e", 0.4225, 0.5126, 0.2503], ["O", "4e", 0.0756, 0.7097, 0.0319], ["O", "4e", 0.1272, 0.1535, 0.3202], ["O", "4e", 0.2261, 0.723, 0.8364], ["O", "4e", 0.2279, 0.5364, 0.2682], ["O", "4e", 0.3566, 0.0673, 0.0976], ["O", "4e", 0.3983, 0.5784, 0.0883], ["O", "4e", 0.4499, 0.1366, 0.7405]]}}, "measured": ["Measured at 298 K: a = 6.845 Å, b = 9.798 Å, c = 8.681 Å and β = 121.99° (Schubert et al., Chemistry of Materials, 2003; COD 4000226). The relaxed volume is 0.7% smaller. In the measured cell, the relaxed fractional coordinates put every atom but H within 0.05 Å of its measured place, and every H within 0.40 Å. A measured place of H is often rough, above all where it was found with X-rays, which hardly see H and put it too near the atom that it is bonded to."], "notes_on_the_results": {"notes": ["DFT reaches this structure both by itself and after a learned potential has taken the relaxation's first steps. No distortion of lower symmetry was looked for, except any that an order of spins or orbitals brings, so the crystal may be unstable against one.", "Through its 4 O, Zn shares corners with 5 B. Through its 4 O, B1 shares corners with 2 Zn and 3 B (B–O–B 120 to 135°). Through its 3 O, B2 shares corners with 1 Zn and 3 B (B–O–B 121 to 135°). Through its 4 O, B3 shares corners with 2 Zn and 2 B (B–O–B 120 to 124°).", "The relaxed crystal is itself among the listed phases, one from the Materials Project, and the Materials Project or the COD lists a sample in its space group.", "No moments survive from a start with parallel spins.", "The band gap is direct, at Γ."]}, "run_times": {"relaxation_and_ground_state": ["The learned potential PET-MAD, first guess at the structure, which DFT may not use (56 atoms): 32 s on 4 vCPUs (Intel Xeon).", "r²SCAN single point, 3 runs (56 atoms): from 14 s (20 k-points, spin-polarised) to 19 s (80 k-points) on 16 vCPUs (AMD EPYC), summing to 49 s.", "r²SCAN relaxation, 2 runs (56 atoms): 16 s (12 k-points, 9 steps) and 17 s (20 k-points, 6 steps) on 16 vCPUs (AMD EPYC).", "r²SCAN single point with band energies, 2 runs (56 atoms, 20 k-points): 10 s (bands at 5 k-points) and 27 s (bands at 70 k-points) on 16 vCPUs (AMD EPYC).", "Together these used 34 vCPU-minutes."]}}